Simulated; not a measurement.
{"material": "amorphous Ta₆₁Nb₁₇Bi₁₁Ge₁₁ oxide", "family": "optical oxide films and glasses", "design": {"base": "Ta", "second": "Nb", "second_percent": 17, "third": "Ge", "third_percent": 11, "fourth": "Bi", "fourth_percent": 11}, "nominal_atomic_percent": {"Bi": 3.3, "Ge": 3.3, "Nb": 5.1, "O": 70.01, "Ta": 18.29}, "method": "One cell of this glass, which learned potentials quenched from the melt and DFT then relaxed. One cell's values scatter about the glass's. Springs kept the hot anions from pairing. So fast a quench leaves more disorder than a real glass has, and the composition may really crystallise or unmix. VASP then calculated the cells in r²SCAN+rVV10 at one k-point, without spin. A cell counts as relaxed if no force is over 0.15 eV/Å. A learned potential proposes how the ions follow a strain or a field, and directions in which it slides are pinned. That can leave one cell's modulus a fifth too high. The moduli are Voigt's averages, an upper bound. Neighbours are counted within 1.32 times the cation's usual distance to its three nearest anions, and their means are over the cations. The mean bond length averages each kind of bond's median. The formation energy is from the elements' crystals and molecules, whose runs had their own cutoff and k-meshes, with no correction. The electrons' responses are plain r²SCAN's. The spectrum is of independent electrons on a finer mesh, with the empty bands raised by HSE06's shift. Tauc's line is fitted where α is 30,000 to 200,000 per cm, and no gap is given where it ends well below the cells' lowest transitions. The index is at 633 nm, from ε∞ in a finite field, with that spectrum's dispersion.", "check_against_measurements": {"summary": "Against measurements on dense films and bulk glasses of oxides and oxynitrides, this method's mean error, and its root-mean-square error in a change, were: density 1% low and 5% (45 cases); Young's modulus 18% low and 21% (29 cases); index 1% high and 3% (34 cases); dielectric constant κ 3% low and 37% (76 cases); Tauc gap 13% low and 23% (31 cases, and 1 with no value). Over amorphous materials of all sorts, they were 1% high and 2% for 50 bond lengths, and 1% high and 13% for 53 coordination numbers. No formation energy or thermal conductivity was compared.", "properties": {"density": {"bar": "met", "least_change_taken_as_resolved": "12%"}, "Young's modulus": {"bar": "missed, with an error in a change of 21% (23% among films), against a bar of 11% and 64% for predicting no change", "least_change_taken_as_resolved": "26%"}, "refractive index": {"bar": "missed, with an error in a change of 4.1% among films, against a bar of 3.5% and 19% for predicting no change", "least_change_taken_as_resolved": "7%"}, "dielectric constant κ": {"bar": "missed, with an error in a change of 37% (45% among films), against a bar of 15% and 90% for predicting no change", "least_change_taken_as_resolved": "57%"}, "Tauc gap": {"bar": "missed, with an error in a change of 23%, against a bar of 9% and 39% for predicting no change", "least_change_taken_as_resolved": "26%"}, "mean bond length": {"bar": "missed, with an error in a change of 2.7% among films, against a bar of 2% and 22% for predicting no change", "least_change_taken_as_resolved": "4%"}, "mean coordination number": {"bar": "missed, with an error in a change of 13% (15% among films), against a bar of 10% and 69% for predicting no change", "least_change_taken_as_resolved": "17%"}}}, "atoms_in_the_cell": {"Bi": 4, "Ge": 3, "Nb": 5, "O": 72, "Ta": 19}, "density_g_per_cm3": 6.578, "youngs_modulus_gpa": 69.183, "mean_coordination": 5.258, "mean_bond_length_angstrom": 1.969, "formation_energy_ev_per_atom": -2.705, "static_dielectric_constant": 16.704, "refractive_index": 2.063, "tauc_gap_ev": 4.265, "bulk_modulus_gpa": 52.593, "shear_modulus_gpa": 27.008, "electronic_dielectric_constant": 4.071, "hse06_gap_between_levels_at_gamma_ev": 4.148, "failures": [], "structure_from_the_learned_potential": {"cubic_cell_side_angstrom": 11.772, "positions_angstrom": {"Bi": [[0.998, 11.015, 0.902], [4.519, 11.327, 9.448], [1.321, 1.506, 9.542], [6.727, 9.257, 11.711]], "Ge": [[9.661, 0.905, 1.839], [8.586, 5.595, 0.454], [4.486, 1.182, 0.864]], "Nb": [[9.672, 3.711, 9.324], [9.73, 10.605, 6.667], [7.901, 10.299, 3.514], [2.315, 5.925, 4.002], [2.955, 7.51, 9.39]], "O": [[11.403, 3.278, 9.285], [2.623, 9.632, 6.47], [10.413, 3.036, 6.544], [11.259, 5.777, 7.173], [3.916, 2.388, 5.494], [3.195, 7.116, 7.277], [4.468, 6.488, 9.612], [6.663, 9.332, 2.751], [5.087, 10.332, 11.101], [9.333, 9.37, 2.354], [8.362, 0.19, 7.103], [3.7, 11.606, 4.839], [3.74, 9.1, 4.132], [6.194, 0.749, 0.604], [3.269, 4.279, 3.739], [1.067, 7.921, 8.402], [4.148, 3.991, 10.899], [8.141, 5.102, 5.579], [5.704, 4.353, 8.503], [6.855, 5.647, 0.448], [5.886, 4.641, 2.722], [2.16, 5.561, 8.896], [3.336, 9.24, 8.986], [1.469, 1.371, 7.384], [6.578, 11.257, 4.706], [9.009, 9.896, 5.076], [1.432, 11.079, 9.067], [11.007, 7.004, 2.079], [1.389, 6.954, 5.4], [3.167, 3.199, 8.163], [8.929, 4.81, 7.936], [2.426, 7.65, 11.225], [11.553, 9.907, 6.771], [5.203, 8.006, 0.674], [4.014, 5.77, 0.994], [1.42, 11.163, 3.008], [4.186, 0.194, 2.285], [10.317, 6.304, 4.74], [8.295, 0.143, 2.612], [0.724, 4.999, 3.271], [10.144, 10.958, 8.649], [8.57, 2.167, 9.441], [1.019, 2.313, 4.989], [10.657, 1.609, 3.078], [3.431, 0.879, 11.305], [5.588, 4.643, 5.713], [6.604, 3.26, 11.51], [2.436, 7.081, 2.602], [10.295, 9.403, 11.088], [5.942, 2.125, 4.05], [5.539, 8.662, 6.498], [10.25, 3.852, 4.314], [0.373, 9.104, 1.19], [10.529, 0.392, 5.662], [8.939, 1.964, 0.65], [11.421, 0.72, 10.587], [10.602, 11.465, 0.994], [1.871, 4.576, 6.275], [6.944, 8.24, 9.829], [3.096, 9.529, 1.582], [6.838, 6.712, 7.543], [7.377, 2.907, 7.081], [8.32, 11.581, 10.851], [8.607, 9.156, 7.504], [5.572, 0.887, 7.004], [6.251, 1.17, 9.637], [9.283, 4.685, 10.852], [3.96, 6.597, 4.822], [9.098, 7.246, 0.277], [6.223, 10.426, 8.401], [4.56, 2.813, 1.52], [9.336, 4.892, 1.875]], "Ta": [[3.457, 7.676, 1.027], [10.083, 11.153, 10.458], [3.911, 8.225, 5.819], [6.916, 4.942, 7.085], [9.921, 4.854, 6.039], [6.897, 8.715, 8.038], [10.7, 5.485, 3.115], [3.191, 10.64, 3.177], [1.309, 6.188, 7.167], [2.344, 2.709, 6.432], [5.051, 3.809, 4.141], [5.35, 4.466, 0.805], [7.193, 1.322, 7.944], [3.997, 4.586, 9.212], [5.282, 0.715, 5.158], [1.336, 9.745, 7.788], [7.404, 1.621, 11.276], [10.975, 2.04, 4.925], [10.338, 8.517, 1.097]]}}, "structure_relaxed_by_dft": {"cubic_cell_side_angstrom": 11.553, "positions_angstrom": {"Bi": [[1.462, 10.763, 0.471], [4.477, 11.006, 9.299], [1.096, 1.723, 9.399], [6.786, 9.115, 11.545]], "Ge": [[9.821, 1.065, 1.51], [8.614, 5.37, 0.234], [4.513, 1.161, 1.367]], "Nb": [[9.686, 3.329, 8.975], [9.414, 10.194, 6.318], [7.941, 10.227, 3.248], [2.262, 6.036, 3.904], [3.231, 7.347, 9.121]], "O": [[11.534, 3.568, 8.95], [2.329, 9.728, 7.159], [10.191, 2.892, 6.508], [10.896, 5.68, 7.169], [3.702, 2.109, 5.224], [2.963, 7.183, 7.127], [4.481, 6.142, 9.686], [6.555, 9.489, 2.459], [5.056, 10.167, 11.055], [9.242, 9.27, 2.004], [8.356, 0.107, 7.098], [3.939, 10.599, 4.998], [2.143, 9.11, 4.406], [6.153, 0.743, 0.816], [3.231, 4.434, 3.816], [0.882, 7.779, 8.418], [4.009, 3.689, 10.93], [7.838, 5.013, 5.479], [5.596, 4.078, 8.508], [6.871, 5.577, 0.363], [5.874, 4.799, 2.752], [2.269, 5.443, 8.773], [4.441, 8.656, 8.753], [1.338, 1.158, 7.374], [6.808, 11.175, 4.597], [8.87, 9.388, 4.715], [0.789, 10.766, 9.523], [10.801, 6.894, 2.139], [1.158, 6.652, 5.379], [3.069, 2.88, 8.164], [8.636, 4.541, 7.811], [2.61, 7.97, 10.844], [11.226, 9.499, 6.298], [5.286, 7.824, 0.803], [3.909, 5.692, 0.888], [1.427, 11.355, 2.616], [4.292, 0.32, 2.952], [10.056, 6.145, 4.695], [8.543, 0.217, 2.343], [0.726, 4.885, 3.242], [10.222, 10.327, 8.297], [8.119, 2.131, 9.206], [0.951, 2.066, 4.967], [10.725, 1.776, 2.803], [3.27, 0.782, 0.245], [5.288, 4.499, 5.676], [6.455, 3.201, 11.405], [2.295, 7.028, 2.361], [10.158, 9.333, 10.795], [6.015, 2.128, 4.113], [5.264, 8.758, 6.298], [9.888, 3.711, 4.255], [0.545, 8.918, 1.046], [10.058, 0.272, 5.206], [8.868, 2.03, 0.413], [10.502, 1.362, 9.424], [10.871, 0.174, 0.349], [1.739, 4.323, 6.388], [6.915, 8.082, 9.64], [3.265, 9.43, 1.746], [6.454, 6.543, 7.432], [7.067, 2.682, 6.846], [8.248, 11.335, 10.506], [8.22, 8.915, 7.161], [5.345, 0.715, 6.767], [5.912, 1.147, 9.536], [9.241, 4.339, 10.46], [3.692, 7.092, 4.683], [9.269, 6.956, 11.514], [6.301, 10.47, 8.305], [4.601, 2.867, 1.907], [9.285, 4.667, 1.694]], "Ta": [[3.502, 7.593, 0.93], [10.024, 11.045, 10.059], [3.478, 8.631, 5.844], [6.675, 4.736, 7.008], [9.613, 4.737, 5.979], [6.53, 8.531, 7.894], [10.494, 5.32, 3.067], [2.85, 10.419, 3.283], [1.171, 6.019, 7.157], [2.257, 2.498, 6.355], [4.99, 3.711, 3.997], [5.357, 4.475, 0.88], [6.966, 1.113, 7.806], [3.902, 4.275, 9.229], [5.239, 0.539, 4.903], [0.634, 9.591, 7.946], [7.225, 1.575, 11.039], [10.677, 1.945, 4.75], [10.341, 8.303, 0.916]]}}, "run_times": ["melt and quench on the learned potential PET-MAD-S 1.6 (with VASP's single points, to correct its pressure), 6 runs (97 to 103 atoms): 7,673 to 9,309 s each on 4 vCPUs (AMD EPYC).", "r²SCAN+rVV10 relaxation in VASP, 6 runs (97 to 103 atoms): 792 to 4,787 s each on 16 vCPUs (AMD EPYC, Intel Xeon).", "r²SCAN response to a field in VASP, 4 runs (97 to 103 atoms): 1,415 to 4,043 s each on 16 vCPUs (AMD EPYC, Intel Xeon).", "r²SCAN response to a field in VASP (again, by damped steps, as the Born charges had missed their sum rule), 2 runs (97 atoms): 2,419 to 2,564 s each on 16 vCPUs (Intel Xeon).", "r²SCAN+rVV10 force constants in VASP, 4 runs (97 to 103 atoms): 881 to 1,728 s each on 16 vCPUs (AMD EPYC, Intel Xeon).", "r²SCAN+rVV10 elastic constants in VASP, 6 runs (97 to 103 atoms): 1,582 to 2,483 s each on 16 vCPUs (AMD EPYC, Intel Xeon).", "HSE06 levels in VASP, 4 runs (97 to 103 atoms): 272 to 502 s each on 16 vCPUs (AMD EPYC, Intel Xeon).", "r²SCAN optical spectrum in VASP, 4 runs (97 to 103 atoms): 494 to 1,239 s each on 16 vCPUs (AMD EPYC, Intel Xeon)."]}